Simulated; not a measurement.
{"property": "segregation of a dopant, solute or vacancy to a planar fault", "host": "Re", "host_structure": "hcp", "fault": "I2 stacking fault on (0 0 0 1)", "guest": "P on a site of Re", "series": ["Guests on sites of Re at the I2 stacking fault on (0 0 0 1) in hcp Re"], "definition": "A segregation energy is that of the cell with the guest at a site, less that with it at the reference, 12.3 Å from the fault's middle. A negative one means that the fault binds the guest.", "method": "r²SCAN, with plane waves and PAW, in a fixed periodic cell of 144 sites, in which the faults lie 27 Å apart and the guest 9.6 Å from its images. The learned potential PET-MAD, which knows no charge, relaxed 15 starts, with the guest or its neighbours pushed off each site. r²SCAN relaxed every atom, from each ideal site, keeping each start's symmetry. The plane waves faded out smoothly about a cutoff of 420 eV, with Gaussian smearing of 0.2 eV, and energies are taken to zero width. It was relaxed on 4×4×1 k-points, and its energy is on 7×7×2. The DFT code's search for lower electronic states ran on each final structure, on the coarser mesh, and included magnetic ones. PBEsol and RPBE repeated the main sites as single points on r²SCAN's structures, at 330 and 330 eV. The structures were scaled by 0.997 for PBEsol and 1.009 for RPBE, which brings the pure host to that functional's own volume. There is no spin–orbit coupling, and no vibration or temperature. Neighbours are listed out to 3.34 Å, or to 1.22 times the nearest one's distance if that is more.", "known_errors": "No segregation energy has been checked directly. The changes that they imply in an intrinsic fault's energy missed their check against four measured alloys of Cu and Ag, with 5 to 10% of solute: all fell, as measured, but the median error was 75% (8 mJ/m²), and the three of Cu fell too far. Wider or longer cells, or denser k-meshes, moved the energies of ten substitutional solutes in nonmagnetic elemental metals by 0.005 eV (5%) on average, and at most by 0.02. Larger cells weren't tried in compounds. A search with three times the starts and no symmetry changed one of 13 cases drawn at random, none of them an interstitial, by over 0.01 eV. That was Ni in TiN, by 0.06, which can leave its site in several directions. A metal's expansion is an estimate, corrected by the finer mesh's stress and a guessed stiffness, and can differ by 0.05 Å from its relaxed structure's.", "doubts": ["Some of these results are doubtful; see the notes after them."], "segregation_energy_on_the_site_nearest_the_fault's_middle_eV": {"r2SCAN": 0.497, "PBEsol": 0.395, "RPBE": 0.391}, "agreement": "The methods agree on the sign. They span 0.106, or 25% of their mean size.", "lowest_site_near_the_fault": {"height_ang": -3.36, "segregation_energy_eV": {"r2SCAN": 0.074, "PBEsol": 0.021, "RPBE": 0.03}}, "sites": [{"height_ang": -1.11, "segregation_energy_eV": {"r2SCAN": 0.497, "PBEsol": 0.395, "RPBE": 0.391}, "r2SCAN": {"without_the_guest": {"stacking": "cubic", "neighbours_ang": "3 Re at 2.731, 9 Re at 2.759", "bader_charge_e": -0.03}, "neighbours_ang": "3 Re at 2.763, 4 Re at 2.775, 1 Re at 2.781, 2 Re at 2.796, 2 Re at 2.823", "move_off_the_site_ang": 0.02, "bader_charge_e": -0.62, "segregation_on_the_coarser_mesh_eV": 0.482}}, {"height_ang": -3.36, "segregation_energy_eV": {"r2SCAN": 0.074, "PBEsol": 0.021, "RPBE": 0.03}, "r2SCAN": {"without_the_guest": {"stacking": "hexagonal", "neighbours_ang": "3 Re at 2.728, 9 Re at 2.759", "bader_charge_e": 0.03}, "neighbours_ang": "3 Re at 2.744, 2 Re at 2.757, 2 Re at 2.765, 2 Re at 2.770, 3 Re at 2.789", "move_off_the_site_ang": 0.01, "bader_charge_e": -0.64, "segregation_on_the_coarser_mesh_eV": 0.091}}, {"height_ang": -5.58, "segregation_energy_eV": {"r2SCAN": 0.181}, "r2SCAN": {"without_the_guest": {"stacking": "hexagonal", "neighbours_ang": "3 Re at 2.728, 3 Re at 2.749, 6 Re at 2.759", "bader_charge_e": 0.0}, "neighbours_ang": "2 Re at 2.730, 1 Re at 2.735, 3 Re at 2.753, 2 Re at 2.766, 4 Re at 2.774", "move_off_the_site_ang": 0.03, "bader_charge_e": -0.67, "segregation_on_the_coarser_mesh_eV": 0.19}}, {"height_ang": -10.04, "segregation_energy_eV": {"r2SCAN": 0.053}, "r2SCAN": {"without_the_guest": {"stacking": "hexagonal", "neighbours_ang": "3 Re at 2.735, 3 Re at 2.747, 6 Re at 2.759", "bader_charge_e": 0.0}, "neighbours_ang": "2 Re at 2.730, 3 Re at 2.747, 2 Re at 2.752, 3 Re at 2.767, 2 Re at 2.790", "move_off_the_site_ang": 0.03, "bader_charge_e": -0.67, "segregation_on_the_coarser_mesh_eV": 0.069}}, {"height_ang": -12.28, "role": "the reference", "stands_at_eV": 0.0, "r2SCAN": {"without_the_guest": {"stacking": "hexagonal", "neighbours_ang": "3 Re at 2.735, 3 Re at 2.747, 6 Re at 2.759", "bader_charge_e": 0.0}, "neighbours_ang": "2 Re at 2.727, 3 Re at 2.743, 2 Re at 2.756, 3 Re at 2.769, 2 Re at 2.793", "move_off_the_site_ang": 0.04, "bader_charge_e": -0.67}}], "change_in_the_fault's_energy_for_each_percent_of_those_sites_mJ_per_m2": {"about": "It's an estimate for dilute guests spread at random, with no segregation. One part sums the energies on the 6 atomic planes of Re nearest the fault, and is uncertain by about 7.7, from the reference alone. The other is from the clean fault's energies in the DFT code under biaxial strains of ±2%, as each per cent changes the lattice by −0.044%, taken as alike along all axes.", "r2SCAN": 36.7, "its_parts": {"from_the_sites": 36.6, "from_the_lattice": 0.1}}, "relaxation_volume_at_the_reference_from_the_cell's_pressure_r2SCAN_ang3": -2.0, "clean_fault_r2SCAN": {"energy_mJ_per_m2": 201, "expansion_along_the_normal_ang": 0.01, "volume_for_each_site_ang3": 14.71}, "perfect_crystal_r2SCAN": {"space_group": "P6_3/mmc (194)", "unstrained_cell_to_which_the_indices_refer": {"a_ang": 2.759, "b_ang": 2.759, "c_ang": 4.461, "alpha": 90.0, "beta": 90.0, "gamma": 120.0}, "bulk_modulus_at_fixed_shape_and_sites_GPa": 387}, "structures_r2SCAN": {"about": "The atoms are those nearest the guest, in Å from it, with z along the fault's normal.", "cell_ang": [[8.276, -4.778, 0.0], [0.0, 9.557, 0.0], [-1.379, -0.796, 26.776]], "at_a_height_of_-1.11_ang": ["P 0.000 0.000 0.000", "Re -1.381 -0.797 -2.256", "Re -0.015 1.573 -2.271", "Re 1.355 -0.800 -2.271", "Re 1.378 2.408 -0.018", "Re 2.774 -0.011 -0.018", "Re -0.020 -1.626 2.248", "Re -1.418 0.796 2.248", "Re 1.389 0.802 2.272", "Re 1.376 -2.434 -0.016", "Re -1.420 2.408 -0.016", "Re -1.423 -2.439 -0.018", "Re -2.823 -0.013 -0.018", "Re 2.728 -1.594 2.211", "Re -0.017 3.160 2.211", "Re 2.745 1.585 -2.246", "Re -2.765 -1.597 2.212", "Re -0.016 -3.196 -2.240", "Re -2.775 1.584 -2.240", "Re -0.019 -0.011 -4.515", "Re -0.024 1.578 4.465", "Re 1.355 -0.810 4.465", "Re -1.400 -0.808 4.454", "Re 4.112 2.374 0.023", "Re -0.019 4.767 0.022", "Re 4.119 -2.400 0.022", "Re 4.132 -0.815 -2.250", "Re 1.360 3.986 -2.250", "Re 1.364 -4.003 2.223", "Re -2.785 3.183 2.223"], "at_the_reference": ["P 0.000 0.000 0.000", "Re 0.019 -1.573 2.228", "Re -1.353 0.803 2.228", "Re -1.342 -2.393 -0.033", "Re -2.743 0.034 -0.033", "Re 1.395 0.805 2.222", "Re 0.018 -1.566 -2.268", "Re -1.347 0.798 -2.268", "Re 1.386 0.800 -2.260", "Re 1.391 -2.394 -0.033", "Re -1.377 2.402 -0.033", "Re 1.428 2.401 -0.032", "Re 2.793 0.036 -0.032", "Re -2.744 -1.584 2.196", "Re 2.781 -1.584 2.192", "Re 0.019 3.201 2.192", "Re -2.750 -1.588 -2.247", "Re 2.784 -1.587 -2.243", "Re 0.018 3.204 -2.243", "Re 0.021 0.012 4.491", "Re 0.021 0.012 -4.576", "Re -4.096 -2.365 -0.022", "Re -1.360 -3.974 2.202", "Re -4.122 0.809 2.202", "Re 1.401 -3.974 2.205", "Re -2.741 3.201 2.205", "Re 1.398 -3.974 -2.252", "Re -2.743 3.198 -2.252", "Re 0.024 -4.782 -0.022", "Re -4.129 2.412 -0.022"]}, "notes_on_the_results": {"doubts": ["The two farthest sites differ by 0.053 eV, or 11% of the largest energy near the fault, so the reference is that uncertain."]}, "run_times": ["r²SCAN relaxation of the perfect crystal, in the DFT code (2 atoms): 23 s on 8 vCPUs (AMD EPYC).", "r²SCAN relaxation of a fault, with single points of it and of the perfect crystal, in the DFT code (12 atoms): 305 s on 16 vCPUs (AMD EPYC).", "a search of a guest's sites and forms on the learned potential PET-MAD (144 atoms): 90 s on 16 vCPUs (AMD EPYC).", "r²SCAN runs of the wide cell without a guest, in the DFT code, 2 runs (144 atoms): 250 to 672 s each on 16 vCPUs (AMD EPYC, AMD EPYC 9755).", "r²SCAN relaxation and single point of a guest at one site, in the DFT code, 5 runs (144 atoms): 3,202 to 4,628 s each on 16 vCPUs (AMD EPYC 9755, Intel Xeon 6975P-C).", "PBEsol search for the perfect crystal's volume, in the DFT code (2 atoms): 11 s on 8 vCPUs (AMD EPYC).", "PBEsol single points on r²SCAN's structures, in the DFT code, 3 runs (144 atoms): 908 to 1,423 s each on 16 vCPUs (AMD EPYC, Intel Xeon).", "RPBE search for the perfect crystal's volume, in the DFT code (2 atoms): 14 s on 8 vCPUs (AMD EPYC).", "RPBE single points on r²SCAN's structures, in the DFT code, 3 runs (144 atoms): 924 to 3,611 s each on 16 vCPUs (Intel Xeon)."]}